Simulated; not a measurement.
{"formula": "TlErSe2", "space_group": "R-3m", "property": "electric field gradients and quadrupole couplings", "method": {"name": "r²SCAN+rVV10", "program": "our DFT code", "known_error": "In our tests on 74 crystals, 83 quadrupole couplings of various elements lay typically 10% from the measured ones, and within 25% four times in five, though small ones can be far off."}, "notes": ["The gradients are for atoms at rest. Vzz is the tensor's principal value of largest size.", "Spin–orbit coupling is left out, which can move the gradients at and beside Tl. In our tests it moved some heavy elements' by next to nothing, and Bi's in Bi₂Se₃ by over half.", "We haven't compared a gradient at Tl with measurement, so the known error doesn't cover it.", "The remaining notes are on the crystal's structure and ground state.", "Er is calculated as trivalent, with its 4f electrons held in the core, so their moment and levels are left out. Its PAW file is pslibrary's, regenerated with an added f projector that was set by agreement with VASP.", "The gap in r²SCAN+rVV10 is typically 20 to 30% too narrow, by our tests.", "With spin–orbit coupling a gap in r²SCAN+rVV10 is usually too narrow, so it needn't be nearer the real one than the gap without.", "The ground state's values with spin–orbit coupling are our DFT code's without it, plus the changes that VASP finds in r²SCAN, since our DFT code can't add it with our PAW files that hold 4f electrons in the core."], "caution": "The crystal's structure or ground state is in some doubt; see the notes after the results.", "structure": {"cell": {"a": 4.091, "c": 23.101}, "sites": [["Tl", "3a", 0, 0, 0], ["Er", "3b", 0, 0, 0.5], ["Se", "6c", 0, 0, 0.2346]], "relaxed_in": "r²SCAN+rVV10", "starting_structure": "a calculated one from the Materials Project"}, "values": {"sites": {"Tl": {"Vzz_1e21_V_per_m2": -6.66, "asymmetry": 0.0}, "Er": {"Vzz_1e21_V_per_m2": null}, "Se": {"Vzz_1e21_V_per_m2": 2.67, "asymmetry": 0.0, "Vzz_axis": "along c"}}}, "ground_state": {"method": "r²SCAN+rVV10", "program": "our DFT code", "energy_above_hull_meV_per_atom": 0, "magnetic_order_without_4f_moments": "none"}, "notes_on_the_results": {"notes": ["In 10²¹ V/m², Vzz comes out as +1.33 (asymmetry 0.00) at Er. That isn't given as a value, since the 4f electrons are frozen as a round shell, which leaves out their own gradient.", "By Löwdin's projections, Se's p orbital along the axis of Vzz holds 1.53 electrons, and the two across it 1.58 each on average. These counts move charge from anions to cations, so they compare only between sites with like neighbours, and to about 0.03 electron. In our tests an imbalance of under 0.2 electron followed the gradient poorly.", "The remaining notes are on the crystal's structure and ground state.", "The ground state's band edges weren't searched for again with spin–orbit coupling, so its gap with that may be too wide."]}, "run_times": {"this_property": ["Our DFT code, r²SCAN+rVV10 single point with electric field gradients (4 atoms, 392 k-points): 10 s on 4 vCPUs (AMD EPYC).", "Our DFT code, r²SCAN+rVV10 single point (4 atoms, 392 k-points): 10 s on 4 vCPUs (AMD EPYC).", "Together these used 80 vCPU-seconds."]}}